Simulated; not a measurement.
{"material": "amorphous Ti₉₁Ta₉ oxide", "family": "optical oxide films and glasses", "design": {"base": "Ti", "second": "Ta", "second_percent": 9, "third": null, "third_percent": 0, "fourth": null, "fourth_percent": 0}, "nominal_atomic_percent": {"O": 67.16, "Ta": 2.96, "Ti": 29.89}, "method": "One cell of this glass, which learned potentials quenched from the melt and DFT then relaxed. One cell's values scatter about the glass's. Springs kept the hot anions from pairing. So fast a quench leaves more disorder than a real glass has, and the composition may really crystallise or unmix. VASP then calculated the cells in r²SCAN+rVV10 at one k-point, without spin. A learned potential proposes how the ions follow a strain or a field, and directions in which it slides are pinned. That can leave one cell's modulus a fifth too high. The moduli are Voigt's averages, an upper bound. Neighbours are counted within 1.32 times the cation's usual distance to its three nearest anions, and their means are over the cations. The mean bond length averages each kind of bond's median. The formation energy is from the elements' crystals and molecules, with no correction. The electrons' responses are plain r²SCAN's. The spectrum is of independent electrons on a finer mesh, with the empty bands raised by HSE06's shift. Tauc's line is fitted where α is 30,000 to 200,000 per cm, and no gap is given where it ends well below the cells' lowest transitions. The index is at 633 nm, from ε∞ in a finite field, with that spectrum's dispersion.", "check_against_measurements": {"summary": "Against measurements on dense films and bulk glasses of oxides and oxynitrides, this method's mean error, and its root-mean-square error in a change, were: density 1% low and 5% (45 cases); Young's modulus 18% low and 21% (29 cases); index 1% high and 3% (34 cases); dielectric constant κ 3% low and 37% (76 cases); Tauc gap 13% low and 23% (31 cases, and 1 with no value). Over amorphous materials of all sorts, they were 1% high and 2% for 50 bond lengths, and 1% high and 13% for 53 coordination numbers. No formation energy or thermal conductivity was compared.", "properties": {"density": {"bar": "met", "least_change_taken_as_resolved": "12%"}, "Young's modulus": {"bar": "missed, with an error in a change of 21% (23% among films), against a bar of 11% and 64% for predicting no change", "least_change_taken_as_resolved": "26%"}, "refractive index": {"bar": "missed, with an error in a change of 4.1% among films, against a bar of 3.5% and 19% for predicting no change", "least_change_taken_as_resolved": "7%"}, "dielectric constant κ": {"bar": "missed, with an error in a change of 37% (45% among films), against a bar of 15% and 90% for predicting no change", "least_change_taken_as_resolved": "57%"}, "Tauc gap": {"bar": "missed, with an error in a change of 23%, against a bar of 9% and 39% for predicting no change", "least_change_taken_as_resolved": "26%"}, "mean bond length": {"bar": "missed, with an error in a change of 2.7% among films, against a bar of 2% and 22% for predicting no change", "least_change_taken_as_resolved": "4%"}, "mean coordination number": {"bar": "missed, with an error in a change of 13% (15% among films), against a bar of 10% and 69% for predicting no change", "least_change_taken_as_resolved": "17%"}}}, "atoms_in_the_cell": {"O": 68, "Ta": 4, "Ti": 29}, "density_g_per_cm3": 4.605, "youngs_modulus_gpa": 129.228, "mean_coordination": 5.697, "mean_bond_length_angstrom": 1.948, "formation_energy_ev_per_atom": -3.263, "static_dielectric_constant": 28.478, "refractive_index": 2.413, "tauc_gap_ev": 4.148, "bulk_modulus_gpa": 105.677, "shear_modulus_gpa": 49.849, "electronic_dielectric_constant": 5.474, "hse06_gap_between_levels_at_gamma_ev": 4.232, "failures": [], "structure_from_the_learned_potential": {"cubic_cell_side_angstrom": 10.487, "positions_angstrom": {"O": [[1.995, 0.228, 5.793], [2.861, 4.406, 8.396], [5.276, 6.502, 1.713], [4.408, 4.415, 3.186], [2.505, 1.89, 2.943], [3.921, 3.733, 6.06], [6.206, 1.391, 10.03], [0.792, 9.092, 3.975], [0.503, 3.371, 9.643], [6.908, 3.566, 6.303], [5.557, 9.069, 9.179], [7.381, 4.806, 0.692], [6.218, 5.809, 4.312], [1.96, 9.846, 2.116], [2.907, 5.673, 0.362], [0.867, 0.982, 0.468], [9.96, 4.992, 1.0], [1.338, 6.945, 2.068], [5.212, 3.871, 0.804], [5.729, 9.306, 1.445], [6.882, 0.876, 7.346], [8.484, 6.405, 9.125], [3.797, 0.682, 0.555], [4.086, 6.235, 6.558], [5.408, 3.557, 8.658], [7.486, 8.164, 3.298], [9.339, 7.72, 1.434], [9.537, 2.559, 6.498], [2.304, 5.532, 4.502], [6.325, 9.512, 5.25], [5.462, 1.747, 5.043], [7.179, 7.618, 0.478], [4.229, 1.275, 7.565], [8.023, 1.075, 4.77], [1.547, 2.075, 7.441], [7.202, 0.557, 2.284], [7.244, 3.386, 3.069], [0.772, 6.117, 9.604], [8.433, 5.75, 6.276], [1.574, 7.644, 6.091], [8.21, 2.518, 0.602], [5.07, 1.872, 2.44], [9.933, 2.328, 2.125], [8.071, 5.738, 2.671], [2.634, 7.491, 8.56], [3.487, 8.491, 0.338], [0.929, 8.714, 0.229], [4.931, 6.376, 9.436], [2.88, 3.261, 0.241], [9.897, 10.221, 6.149], [6.311, 7.292, 7.231], [3.836, 10.192, 4.046], [7.991, 9.226, 7.912], [4.003, 9.047, 6.812], [9.631, 1.085, 9.198], [8.465, 8.219, 5.637], [8.036, 3.724, 8.709], [1.344, 3.028, 5.167], [0.794, 5.033, 6.924], [10.098, 4.299, 3.572], [10.054, 6.853, 4.26], [1.726, 4.182, 2.227], [0.37, 1.104, 4.067], [4.201, 7.434, 4.181], [2.04, 0.005, 8.904], [10.133, 7.703, 7.507], [8.019, 10.122, 0.003], [9.528, 10.029, 2.016]], "Ta": [[8.172, 7.265, 7.494], [7.87, 10.235, 6.077], [5.307, 2.607, 6.676], [9.359, 0.948, 0.692]], "Ti": [[0.811, 1.664, 9.181], [6.8, 3.313, 9.987], [4.064, 4.522, 9.719], [8.597, 6.318, 0.467], [0.9, 5.743, 3.427], [0.033, 8.327, 5.491], [5.535, 0.651, 1.141], [8.496, 3.959, 6.986], [6.837, 10.287, 8.982], [7.761, 9.02, 1.735], [4.577, 7.357, 7.847], [2.081, 7.273, 10.36], [3.644, 3.155, 1.978], [2.392, 10.117, 0.317], [2.077, 0.154, 3.771], [1.262, 4.57, 0.259], [1.15, 6.688, 7.651], [0.348, 1.426, 5.898], [0.843, 2.823, 3.36], [0.426, 8.588, 2.108], [8.816, 3.866, 2.03], [2.107, 3.785, 6.765], [7.91, 6.679, 4.265], [6.099, 5.07, 2.388], [6.695, 1.741, 3.636], [4.168, 5.739, 4.744], [4.63, 8.974, 5.023], [5.288, 7.75, 0.39], [2.968, 0.065, 7.328]]}}, "structure_relaxed_by_dft": {"cubic_cell_side_angstrom": 10.488, "positions_angstrom": {"O": [[1.999, 0.245, 5.8], [2.864, 4.424, 8.392], [5.27, 6.497, 1.716], [4.405, 4.397, 3.185], [2.499, 1.893, 2.943], [3.936, 3.731, 6.064], [6.21, 1.394, 10.026], [0.795, 9.098, 3.971], [0.52, 3.38, 9.639], [6.917, 3.569, 6.31], [5.57, 9.076, 9.172], [7.371, 4.812, 0.698], [6.224, 5.793, 4.312], [1.958, 9.863, 2.111], [2.888, 5.681, 0.373], [0.859, 0.987, 0.458], [9.949, 4.995, 0.999], [1.326, 6.95, 2.08], [5.214, 3.861, 0.808], [5.718, 9.307, 1.455], [6.882, 0.88, 7.336], [8.498, 6.406, 9.131], [3.793, 0.707, 0.54], [4.097, 6.241, 6.555], [5.405, 3.563, 8.666], [7.48, 8.157, 3.298], [9.34, 7.724, 1.443], [9.531, 2.548, 6.525], [2.317, 5.523, 4.498], [6.319, 9.508, 5.246], [5.468, 1.746, 5.049], [7.171, 7.62, 0.486], [4.23, 1.268, 7.583], [8.036, 1.065, 4.749], [1.543, 2.087, 7.446], [7.218, 0.548, 2.267], [7.235, 3.375, 3.053], [0.777, 6.122, 9.591], [8.432, 5.746, 6.286], [1.598, 7.648, 6.074], [8.207, 2.533, 0.617], [5.072, 1.847, 2.445], [9.944, 2.326, 2.122], [8.072, 5.735, 2.663], [2.632, 7.512, 8.555], [3.485, 8.506, 0.315], [0.926, 8.724, 0.226], [4.911, 6.387, 9.451], [2.88, 3.273, 0.242], [9.903, 10.215, 6.151], [6.315, 7.297, 7.251], [3.836, 10.173, 4.04], [8.002, 9.228, 7.904], [4.008, 9.046, 6.807], [9.602, 1.115, 9.207], [8.464, 8.222, 5.632], [8.027, 3.716, 8.722], [1.344, 3.022, 5.175], [0.808, 5.04, 6.907], [10.094, 4.293, 3.573], [10.055, 6.845, 4.277], [1.72, 4.189, 2.231], [0.363, 1.106, 4.073], [4.209, 7.414, 4.166], [2.034, 0.01, 8.898], [10.147, 7.689, 7.481], [8.023, 10.112, 10.488], [9.538, 10.034, 2.018]], "Ta": [[8.185, 7.268, 7.501], [7.875, 10.23, 6.069], [5.32, 2.597, 6.695], [9.351, 0.959, 0.699]], "Ti": [[0.794, 1.669, 9.177], [6.79, 3.31, 10.005], [4.055, 4.531, 9.724], [8.587, 6.333, 0.48], [0.911, 5.736, 3.428], [0.038, 8.322, 5.489], [5.531, 0.645, 1.131], [8.498, 3.96, 7.006], [6.849, 10.288, 8.978], [7.761, 9.028, 1.74], [4.583, 7.364, 7.848], [2.063, 7.279, 10.349], [3.642, 3.145, 1.987], [2.398, 10.124, 0.307], [2.081, 0.154, 3.772], [1.258, 4.577, 0.276], [1.173, 6.69, 7.631], [0.346, 1.424, 5.91], [0.831, 2.818, 3.367], [0.427, 8.603, 2.111], [8.815, 3.87, 2.04], [2.116, 3.781, 6.757], [7.911, 6.679, 4.267], [6.104, 5.059, 2.372], [6.694, 1.73, 3.633], [4.184, 5.719, 4.744], [4.63, 8.95, 5.015], [5.278, 7.751, 0.407], [2.977, 0.049, 7.33]]}}, "run_times": ["melt and quench on the learned potential PET-MAD-S 1.6, 6 runs (97 to 101 atoms): 7,285 to 7,803 s each on 4 vCPUs (AMD EPYC).", "r²SCAN+rVV10 relaxation in VASP, 6 runs (97 to 101 atoms): 778 to 4,375 s each on 16 vCPUs (AMD EPYC, Intel Xeon).", "r²SCAN response to a field in VASP, 4 runs (97 to 101 atoms): 805 to 1,742 s each on 16 vCPUs (AMD EPYC, Intel Xeon).", "r²SCAN+rVV10 force constants in VASP, 4 runs (97 to 101 atoms): 561 to 3,274 s each on 16 vCPUs (AMD EPYC, Intel Xeon).", "r²SCAN+rVV10 elastic constants in VASP, 6 runs (97 to 101 atoms): 1,169 to 2,412 s each on 16 vCPUs (AMD EPYC, Intel Xeon).", "HSE06 levels in VASP, 4 runs (97 to 101 atoms): 180 to 330 s each on 16 vCPUs (AMD EPYC, Intel Xeon).", "r²SCAN optical spectrum in VASP, 4 runs (97 to 101 atoms): 618 to 795 s each on 16 vCPUs (AMD EPYC, Intel Xeon)."]}